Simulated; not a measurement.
{"formula": "RhCuZn2", "space_group": "I4/mmm", "property": "plasma frequency and Fermi velocity", "method": {"name": "r²SCAN", "program": "The DFT code and BoltzTraP2 26.3.1", "known_error": "In our tests on 28 metals, its plasma frequencies missed the measured ones by 13% in the median and were mostly too high, most of all in the magnets Fe and FeSn, at 1.7 and 2.6 times the measured."}, "notes": ["BoltzTraP2 interpolated the bands from 330 irreducible k-points. The sums over the Fermi surface are at 300 K, without spin–orbit coupling. The plasma frequency is Drude's, unscreened. All electrons are taken to have one mean free path λ, which isn't calculated. Correlations that make electrons heavier are left out."], "structure": {"cell": {"a": 3.907, "c": 6.768}, "sites": [["Rh", "2a", 0, 0, 0], ["Cu", "2b", 0, 0, 0.5], ["Zn", "4d", 0, 0.5, 0.25]], "relaxed_in": "r²SCAN", "starting_structure": "a calculated one from the Open Quantum Materials Database"}, "values": {"plasma_frequency_eV": 6.77, "rms_fermi_velocity_1e5_m_per_s": 9.45, "resistivity_times_mean_free_path_1e-16_ohm_m2": 10.3, "lowest_plasma_frequency_eV": 5.77, "highest_plasma_frequency_eV": 8.42, "resistivity_times_mean_free_path_along_best_axis_1e-16_ohm_m2": 6.61, "resistivity_times_mean_free_path_along_worst_axis_1e-16_ohm_m2": 14.3}, "ground_state": {"method": "r²SCAN", "program": "dft", "energy_above_hull_meV_per_atom": 38, "magnetic_order": "none"}, "notes_on_the_results": {"notes": ["The plasma frequency is 5.77 eV in the ab plane and 8.42 along c, with a root mean square of 6.77. On their own k-mesh, these sums have 0.25 states per eV and atom at the Fermi level.", "The resistivity times λ is 14.3 × 10⁻¹⁶ Ω m² in the ab plane and 6.61 along c, with a harmonic mean of 10.3.", "The remaining notes are on the crystal's structure and ground state.", "The crystal lies 38 meV per atom above another structure of this formula, one from OQMD in space group P4/mmm."]}, "run_times": {"this_property": ["r²SCAN single point with band energies, 3 runs (4 atoms, 800 k-points): from 8 s (bands at 163 k-points) to 11 s (bands at 320 k-points) on 4 vCPUs, summing to 30 s.", "BoltzTraP2, band interpolation and Boltzmann transport, 2 runs (4 atoms, 3 bands): 7 s (163 irreducible k-points) and 8 s (330 irreducible k-points) on 4 vCPUs (AMD EPYC).", "Together these used 3.0 vCPU-minutes."]}}